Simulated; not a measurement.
{"formula": "Pt3GaSi2", "space_group": "P2_1/m", "property": "electric field gradients and quadrupole couplings", "method": {"name": "r²SCAN", "program": "dft", "known_error": "These runs use's own PAW data, which differ from the ground state's."}, "notes": ["The gradients are for atoms at rest. Vzz is the tensor's principal value of largest size. A coupling is the size of eQVzz/h, for the isotope's tabulated quadrupole moment Q (Stone, IAEA, INDC(NDS)-0833, 2021). A site's number counts its element's sites in the structure's order.", "Spin–orbit coupling is left out, which can move the gradients at and beside Pt. In our tests it moved some heavy elements' by next to nothing, and Bi's in Bi₂Se₃ by over half."], "caution": "Some of these results are doubtful; see the notes after them.", "values": {"sites": {"Pt1": {"Vzz_1e21_V_per_m2": -13.4, "asymmetry": 0.04, "Vzz_axis": "along a"}, "Pt2": {"Vzz_1e21_V_per_m2": -13.8, "asymmetry": 0.49, "Vzz_axis": "at 84° to its shortest bond (to Si)"}, "Pt3": {"Vzz_1e21_V_per_m2": -11.6, "asymmetry": 0.15, "Vzz_axis": "towards a neighbouring Ga"}, "Ga": {"Vzz_1e21_V_per_m2": -6.47, "asymmetry": 0.45, "isotope": "69Ga", "quadrupole_coupling_size_MHz": 26.8, "highest_NQR_line_MHz": 13.8}, "Si1": {"Vzz_1e21_V_per_m2": -3.27, "asymmetry": 0.23}, "Si2": {"Vzz_1e21_V_per_m2": -2.09, "asymmetry": 0.44}}}, "structure": {"cell": {"a": 6.063, "b": 3.527, "c": 8.804, "beta": 102.37}, "sites": [["Pt", "2e", 0.0867, 0.25, 0.154], ["Pt", "2e", 0.3129, 0.25, 0.8277], ["Pt", "2e", 0.3188, 0.25, 0.5029], ["Ga", "2e", 0.9554, 0.25, 0.6204], ["Si", "2e", 0.502, 0.25, 0.2886], ["Si", "2e", 0.7086, 0.25, 0.9633]], "relaxed_in": "r²SCAN", "starting_structure": "a calculated one from the Alexandria database"}, "ground_state": {"method": "r²SCAN", "program": "dft", "energy_above_hull_meV_per_atom": 106, "magnetic_order": "none"}, "notes_on_the_results": {"notes": ["By Löwdin's projections in the DFT code, Pt1's d orbitals hold 8.99 electrons, and dxy + dx²−y² − (dxz + dyz)/2 − dz² is +0.09, with z along the axis of Vzz; Pt2's d orbitals hold 8.94 electrons, and dxy + dx²−y² − (dxz + dyz)/2 − dz² is −0.03, with z along the axis of Vzz; Pt3's d orbitals hold 9.00 electrons, and dxy + dx²−y² − (dxz + dyz)/2 − dz² is +0.04, with z along the axis of Vzz. These counts move charge from anions to cations, so they compare only between sites with like neighbours, and to about 0.03 electron. A positive imbalance makes Vzz more positive, but uneven p orbitals, which aren't counted, often outweigh it.", "The gradient at Pt1, Pt2 and Pt3 is what is left of large parts that cancel.", "At Ga, Si1 and Si2, a coarser mesh of k-points may change the gradient by up to a quarter, or by 0.04 × 10²¹ V/m² where it is small.", "We haven't compared a gradient at Pt1, Pt2 and Pt3 with measurement, so the known error doesn't cover it."]}, "run_times": {"this_property": ["r²SCAN single point with electric field gradients (12 atoms, 1,056 k-points): 2.2 min on 4 vCPUs (Intel Xeon).", "r²SCAN single point with electric field gradients on a coarser k-mesh as a check (12 atoms, 490 k-points): 58 s on 4 vCPUs (Intel Xeon).", "r²SCAN single point (12 atoms, 490 k-points): 16 s on 16 vCPUs (AMD EPYC).", "Together these used 17 vCPU-minutes."]}}